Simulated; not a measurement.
{"formula": "NaErCl4", "space_group": "P2/c", "property": "large polarons", "method": {"name": "r²SCAN+rVV10, by Fröhlich's model and Feynman's solution of it, from the band masses, the Born charges and the vibrations at Γ, with the response to a field in r²SCAN", "program": "our DFT code", "known_error": "In our tests on six simple semiconductors and halides, the electrons' coupling lay within 20% of the value that follows from measurements in five (listed by Devreese, arXiv:cond-mat/0004497) and was half of it in CuCl (whose measured phonon we took from memory), and holes, edges of d or f bands and compounds of Pb, Bi or Po weren't tested; none of those tests used our PAW files with 4f in the core."}, "notes": ["With 4f held in the core, the band edges are those of the other electrons, and the real crystal may have a 4f level between them.", "Masses are in electron masses, at the polar phonons' energy from each band edge, and α is the Fröhlich coupling. The model leaves out short-range forces, which can trap a carrier whatever its α.", "Here k is in the reciprocal vectors of the cell that is given.", "The remaining notes are on the crystal's structure and ground state.", "Er is calculated as trivalent, with its 4f electrons held in the core, so their moment and levels are left out. Its PAW file is pslibrary's, regenerated with an added f projector that was set by agreement with VASP.", "The gap in r²SCAN+rVV10 is usually too narrow, but the 4f levels that are left out, above all Pr's and Tb's, can really lie inside a wide gap, and make the real one narrower still."], "structure": {"cell": {"a": 6.23, "b": 7.557, "c": 6.673, "beta": 91.43}, "sites": [["Na", "2e", 0, 0.1447, 0.25], ["Er", "2f", 0.5, 0.6568, 0.25], ["Cl", "4g", 0.2476, 0.1209, 0.59], ["Cl", "4g", 0.2693, 0.3958, 0.0699]], "relaxed_in": "r²SCAN+rVV10", "starting_structure": "a calculated one from the Materials Project"}, "values": {"electron_frohlich_coupling": 5.95, "electron_polaron_binding_meV": null, "electron_polaron_mass_m_e": null, "hole_frohlich_coupling": 13.2, "hole_polaron_binding_meV": null, "hole_polaron_mass_m_e": null, "mean_longitudinal_polar_phonon_meV": 27}, "ground_state": {"method": "r²SCAN+rVV10", "program": "our DFT code", "energy_above_hull_meV_per_atom": 3, "magnetic_order_without_4f_moments": "none"}, "notes_on_the_results": {"notes": ["ε∞ is 2.77 and ε₀ is 6.27, and 1/ε∞ − 1/ε₀, as a mean over directions, is 0.202. The longitudinal polar modes that screen most lie between 12 and 39 meV. One mean stands for them only roughly.", "Electrons, at a point near k = (0.05, 0, 0.44): the conductivity mass is 1.6, and α uses ⟨√m⟩² = 1.6. Summed over the polar modes, α is 5.95, and with a mean phonon of 27 meV the length √(ħ/2mω) is 9.4 Å. The polaron is bound by 177 meV, and its mass is 12. The polaron's binding and mass count as no value, since so strongly coupled a carrier may well trap itself and hop, which a large polaron's model doesn't describe.", "Holes, at the zone-boundary point k = (0, 0.5, 0): the conductivity mass is 5.5, and α uses ⟨√m⟩² = 8.1. Summed over the polar modes, α is 13.22, and with a mean phonon of 27 meV the length √(ħ/2mω) is 4.2 Å. The polaron is bound by 580 meV, and its mass is 3200. With the band's anisotropy, the coupling adds to the polaron's mass, to first order, as α = 16.37 would in a round band. By direction and band, the masses run from about 3.4 to 18 or more, so one mass stands for them only roughly. The polaron's binding and mass count as no value, since so strongly coupled a carrier may well trap itself and hop, which a large polaron's model doesn't describe.", "Each band within 0.12 eV of an edge is calculated out to 0.4 Å⁻¹ from it, and interpolated smoothly between the calculated directions. The conductivity mass is from the carriers' mean squared speed in those bands, by Boltzmann's weights. Their kT is set to two fifths of the phonons' energy, so that a parabolic band's current would be carried at that energy.", "For the coupling and the range of masses, a band is taken as a parabola in each direction, which understates α and the polaron's mass where it flattens further out. Where it doesn't reach the phonons' energy, the parabola is fitted where it comes nearest to that, and is rough. In the coupling, a split-off band counts by its Boltzmann factor at 300 K, or is left out if it's over 0.04 eV away and flat in some direction. A polaron's mass is the conductivity mass times the factor that Feynman's whole solution gives for the ellipsoid that best fits its band."]}, "run_times": {"this_property": ["Our DFT code, r²SCAN+rVV10 finite-difference Γ-point phonons with their ground state (12 atoms, 36 k-points): 28 min on 16 vCPUs (AMD EPYC).", "Our DFT code, r²SCAN DFPT permittivity and Born charges with their ground state (12 atoms, 36 k-points, 4×4×4 k-mesh for the field's response in a reduced basis, 288-point k-mesh for the sum of the electric susceptibility): 91 s on 16 vCPUs (AMD EPYC).", "Our DFT code, r²SCAN+rVV10 single point with band energies, 2 runs (12 atoms, 36 k-points): 10 s (bands at 105 k-points) and 14 s (bands at 197 k-points) on 16 vCPUs (AMD EPYC).", "Our DFT code, r²SCAN+rVV10 single point with band energies (12 atoms, 36 k-points, bands at 1 k-point): 8 s on 4 vCPUs (AMD EPYC).", "Together these used 7.9 vCPU-hours."]}}